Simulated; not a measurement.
{"formula": "Ba3TeSe2", "space_group": "P-3m1", "property": "phonon spectrum", "method": {"name": "harmonic phonons by finite displacements in r²SCAN+rVV10", "program": "The DFT code for the forces and phonopy 4.13 for the interpolation, with our own scripts for the force constants and sums", "known_error": "In our tests of r²SCAN on insulators without moments, the highest optical frequency at Γ, without any longitudinal shift, was typically 1.3% from the measured one (91 crystals) and the entropy at 298 K 1.2% (62), with nine in ten within about 6 and 4%, but one soft polar mode was 30% too low."}, "notes": ["The force constants are from frozen waves at 4 distinct wavevectors, on a superlattice that is at least 9 Å across.", "The LO–TO splitting is from Born charges and ε∞ found by perturbation theory with r²SCAN.", "The optical frequencies at Γ are without the shift of the longitudinal modes.", "On a superlattice under 10 Å across the displacements may be off by 5% or more, since it has few of the long waves on which they rest.", "The sums over the modes are given whether or not the crystal survives to each temperature, and leave out anharmonicity and thermal expansion.", "An instability between the calculated wavevectors could be missed, as could a weak one to a uniform strain.", "The Debye temperature is that of a Debye spectrum with the same mean frequency, and can lie far from the usual one, which rests on the sound waves.", "The dispersion's lines are in the reciprocal axes of the conventional cell, and run from Γ up to the wave that doubles the primitive cell. A point with * is interpolated, which is least sure for the lowest branches, and can make a real mode imaginary. At ζ = 0 the longitudinal modes have their shift for that direction. On a superlattice under 10 Å across, a low mode with * can be off by half or more, as one was in our test of HfVGe.", "The values leave out spin–orbit coupling.", "The remaining notes are on the crystal's structure and ground state.", "The gap in r²SCAN+rVV10 is typically 20 to 30% too narrow, by our tests.", "With spin–orbit coupling a gap in r²SCAN+rVV10 is usually too narrow, so it needn't be nearer the real one than the gap without."], "values": {"has_imaginary_modes": false, "highest_frequency_cm-1": 165, "optical_frequencies_at_gamma_cm-1": [60, 60, 63, 63, 87, 93, 96, 96, 107, 108, 108, 108, 108, 143, 152], "highest_longitudinal_frequency_at_gamma_cm-1": 165, "frequencies_at_zone_boundary_cm-1": {"A": [33, 33, 35, 35, 45, 49, 74, 74, 94, 94, 108, 108, 108, 108, 124, 124, 157, 163], "M": [49, 49, 66, 69, 71, 80, 82, 94, 97, 99, 107, 108, 111, 113, 113, 116, 125, 134], "L": [51, 60, 61, 69, 74, 74, 77, 92, 96, 100, 108, 110, 110, 113, 115, 120, 124, 131]}, "dispersion_cm-1": {"(ζ, 0, 0)": {"ζ = 0": [0, 0, 0, 60, 60, 63, 63, 87, 93, 95, 96, 107, 108, 108, 108, 143, 152, 163], "ζ = 1/8*": [24, 24, 36, 57, 58, 65, 67, 90, 94, 94, 99, 106, 107, 110, 113, 137, 144, 161], "ζ = 1/4*": [43, 45, 54, 59, 61, 69, 71, 92, 93, 101, 104, 107, 108, 112, 117, 124, 128, 154], "ζ = 3/8*": [49, 52, 60, 64, 68, 72, 88, 93, 95, 103, 106, 107, 111, 112, 114, 114, 122, 143], "ζ = 1/2": [49, 49, 66, 69, 71, 80, 82, 94, 97, 99, 107, 108, 111, 113, 113, 116, 125, 134]}, "(ζ, ζ, 0)": {"ζ = 0": [0, 0, 0, 60, 60, 63, 63, 87, 93, 95, 96, 107, 108, 108, 108, 143, 152, 163], "ζ = 1/6*": [45, 55, 56, 59, 68, 70, 77, 87, 92, 99, 106, 107, 114, 114, 115, 122, 123, 149], "ζ = 1/4*": [58, 59, 61, 71, 74, 80, 80, 90, 96, 99, 103, 107, 112, 114, 115, 118, 121, 131], "ζ = 1/3*": [61, 63, 63, 73, 73, 75, 97, 97, 99, 101, 102, 102, 109, 109, 117, 120, 120, 120], "ζ = 1/2": [49, 49, 66, 69, 71, 80, 82, 94, 97, 99, 107, 108, 111, 113, 113, 116, 125, 134]}, "(0, 0, ζ)": {"ζ = 0": [0, 0, 0, 60, 60, 63, 63, 87, 93, 95, 95, 108, 108, 108, 108, 141, 152, 165], "ζ = 1/8*": [9, 9, 12, 55, 55, 66, 66, 80, 95, 95, 100, 108, 108, 108, 108, 140, 153, 165], "ζ = 1/4*": [17, 17, 24, 49, 49, 69, 70, 70, 95, 95, 108, 108, 108, 108, 108, 136, 154, 164], "ζ = 3/8*": [26, 26, 35, 42, 42, 59, 73, 73, 94, 94, 108, 108, 108, 108, 116, 130, 156, 164], "ζ = 1/2": [33, 33, 35, 35, 45, 49, 74, 74, 94, 94, 108, 108, 108, 108, 124, 124, 157, 163]}}, "density_of_states": {"bin_width_cm-1": 10, "percent_of_modes": [0, 0, 1, 1, 4, 8, 11, 10, 5, 11, 16, 19, 5, 3, 2, 1, 0]}, "mean_frequency_cm-1": 92, "mean_frequency_by_element_cm-1": {"Ba": 85, "Te": 87, "Se": 106}, "debye_temperature_of_the_mean_frequency_K": 177, "widest_gap_cm-1": 0, "zero_point_energy_meV_per_atom": 17.2, "vibrational_free_energy_meV_per_atom": {"50 K": 16, "100 K": 8, "200 K": -23, "298 K": -66, "600 K": -242, "1000 K": -535}, "vibrational_entropy_J_per_K_mol_atoms": {"50 K": 8.3, "100 K": 21.1, "200 K": 37.0, "298 K": 46.6, "600 K": 63.9, "1000 K": 76.6}, "isochoric_heat_capacity_J_per_K_mol_atoms": {"50 K": 14.4, "100 K": 21.4, "200 K": 24.0, "298 K": 24.5, "600 K": 24.8, "1000 K": 24.9}, "isochoric_specific_heat_at_298_K_J_per_g_K": 0.211, "mean_on_site_force_constant_N_per_m": {"Ba": 65, "Te": 62, "Se": 55}, "rms_displacement_along_one_axis_at_298_K_Å": {"Ba": 0.104, "Te": 0.107, "Se": 0.107}, "rms_displacement_along_one_axis_at_0_K_Å": {"Ba": 0.04, "Te": 0.041, "Se": 0.047}, "rms_displacement_by_axis_at_298_K_Å": {"Ba": {"c": 0.106, "perpendicular to c": 0.104}, "Te": {"c": 0.105, "perpendicular to c": 0.108}, "Se": {"c": 0.109, "perpendicular to c": 0.106}}}, "structure": {"cell": {"a": 4.763, "c": 11.7}, "sites": [["Ba", "1a", 0, 0, 0], ["Ba", "2d", "1/3", "2/3", 0.3199], ["Te", "1b", 0, 0, 0.5], ["Se", "2d", "1/3", "2/3", 0.8399]], "relaxed_in": "r²SCAN+rVV10", "starting_structure": "a calculated one from the Open Quantum Materials Database"}, "ground_state": {"method": "r²SCAN+rVV10", "program": "dft", "energy_above_hull_meV_per_atom": 11, "magnetic_order": "none"}, "notes_on_the_results": {"notes": ["The zone's boundary is listed only where a wave doubles the cell. The softest mode there has 58% of its kinetic energy on Ba and 33% on Te, and moves the atoms mostly perpendicular to c. Te moves furthest.", "The spectrum has no gap wider than 6 cm⁻¹."]}, "run_times": {"this_property": ["r²SCAN+rVV10 single point (6 atoms, 192 k-points): 13 s on 4 vCPUs (AMD EPYC).", "r²SCAN+rVV10 single point, 25 runs: from 9 s (6 atoms, 192 k-points) to 24 s (12 atoms, 96 k-points) on 16 vCPUs (AMD EPYC), summing to 7.2 min.", "r²SCAN DFPT permittivity and Born charges with their ground state (6 atoms, 72 k-points, further k-points of its own for the field's response): 31 s on 4 vCPUs (AMD EPYC).", "phonopy, phonon spectrum and thermal properties from given force constants (6 atoms): 2 s on 4 vCPUs (Intel Xeon).", "phonopy, phonon density of states from given force constants (6 atoms): 2 s on 4 vCPUs (Intel Xeon).", "phonopy, phonon dispersion from given force constants (6 atoms): 1 s on 4 vCPUs (Intel Xeon).", "Together these used 2.0 vCPU-hours."]}}